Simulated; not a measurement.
{"formula": "Y5Co2O12", "space_group": "P1", "property": "infrared spectrum", "method": {"name": "r²SCAN+U (U = 2.3 eV on Co), from the harmonic vibrations at Γ and the Born charges, with those charges from Berry phases, and with the electronic permittivity in HSE06", "program": "dft", "known_error": "In our tests of r²SCAN on 200 measured infrared and Raman lines of 41 crystals, half of the frequencies were within 1.6% and nine in ten within 7%, soft ones worst, but no intensity was compared with a measurement; none of those tests was on a magnet."}, "notes": ["In our tests HSE06's electronic permittivity was 5% below the measured one in MnO, and 7 to 25% below PBEsol+U's in four oxides.", "By symmetry, the optical modes are 54A, seen in both Raman and infrared spectra.", "Only a few kinds of bond are examined in naming a mode's motion, so it may also stretch others.", "The lines are at their harmonic, transverse frequencies. Stability away from Γ wasn't calculated. Intensities are areas, averaged over directions and for a mole of the formula as it's written. A relative one has the largest as 100. Only the main shares of the kinetic energy are given.", "The remaining notes are on the crystal's structure and ground state.", "In our tests on oxides, the gap in r²SCAN with a U missed measured ones by 0.5 eV on average, and was about as often too wide as too narrow.", "r²SCAN+U can choose the wrong magnetic order, or give one to a crystal that really has none.", "With a U, an order of the d orbitals can distort a crystal far more than it really does."], "caution": "Some of these results are doubtful; see the notes after them.", "values": {"infrared_active_lines": 54, "strongest_line_cm-1": 580, "its_intensity_km_per_mol": 1545, "total_intensity_km_per_mol": 18380, "highest_polar_longitudinal_frequency_cm-1": 721, "lines": [{"frequency_cm-1": 135, "symmetry": "A", "relative_intensity": 2, "raman_active": true, "kinetic_energy": "Y 53%, Co 28%, O 19%"}, {"frequency_cm-1": 136, "symmetry": "A", "relative_intensity": 3, "raman_active": true, "kinetic_energy": "Y 65%, Co 20%"}, {"frequency_cm-1": 143, "symmetry": "A", "relative_intensity": 5, "raman_active": true, "kinetic_energy": "Y 86%"}, {"frequency_cm-1": 149, "symmetry": "A", "relative_intensity": 0, "raman_active": true, "kinetic_energy": "Y 93%"}, {"frequency_cm-1": 158, "symmetry": "A", "relative_intensity": 2, "raman_active": true, "kinetic_energy": "Y 84%"}, {"frequency_cm-1": 169, "symmetry": "A", "relative_intensity": 0, "raman_active": true, "kinetic_energy": "Y 96%"}, {"frequency_cm-1": 177, "symmetry": "A", "relative_intensity": 0, "raman_active": true, "kinetic_energy": "Y 95%"}, {"frequency_cm-1": 185, "symmetry": "A", "relative_intensity": 16, "raman_active": true, "kinetic_energy": "Y 67%, Co 18%, O 16%"}, {"frequency_cm-1": 196, "symmetry": "A", "relative_intensity": 0, "raman_active": true, "kinetic_energy": "Y 90%"}, {"frequency_cm-1": 196, "symmetry": "A", "relative_intensity": 0, "raman_active": true, "kinetic_energy": "Y 91%"}, {"frequency_cm-1": 219, "symmetry": "A", "relative_intensity": 31, "raman_active": true, "kinetic_energy": "Y 57%, Co 22%, O 21%"}, {"frequency_cm-1": 224, "symmetry": "A", "relative_intensity": 18, "raman_active": true, "kinetic_energy": "Y 71%, Co 18%"}, {"frequency_cm-1": 235, "symmetry": "A", "relative_intensity": 4, "raman_active": true, "kinetic_energy": "Y 56%, O 34%"}, {"frequency_cm-1": 247, "symmetry": "A", "relative_intensity": 0, "raman_active": true, "kinetic_energy": "O 54%, Y 44%"}, {"frequency_cm-1": 254, "symmetry": "A", "relative_intensity": 1, "raman_active": true, "kinetic_energy": "O 56%, Co 32%"}, {"frequency_cm-1": 265, "symmetry": "A", "relative_intensity": 7, "raman_active": true, "kinetic_energy": "Y 52%, O 47%"}, {"frequency_cm-1": 272, "symmetry": "A", "relative_intensity": 59, "raman_active": true, "kinetic_energy": "Y 84%"}, {"frequency_cm-1": 305, "symmetry": "A", "relative_intensity": 14, "raman_active": true, "kinetic_energy": "Co 47%, O 38%"}, {"frequency_cm-1": 310, "symmetry": "A", "relative_intensity": 2, "raman_active": true, "kinetic_energy": "O 98%"}, {"frequency_cm-1": 321, "symmetry": "A", "relative_intensity": 14, "raman_active": true, "kinetic_energy": "O 82%"}, {"frequency_cm-1": 329, "symmetry": "A", "relative_intensity": 83, "raman_active": true, "kinetic_energy": "O 69%, Co 23%"}, {"frequency_cm-1": 335, "symmetry": "A", "relative_intensity": 50, "raman_active": true, "kinetic_energy": "O 89%"}, {"frequency_cm-1": 342, "symmetry": "A", "relative_intensity": 33, "raman_active": true, "kinetic_energy": "O 80%"}, {"frequency_cm-1": 348, "symmetry": "A", "relative_intensity": 70, "raman_active": true, "kinetic_energy": "O 91%"}, {"frequency_cm-1": 354, "symmetry": "A", "relative_intensity": 49, "raman_active": true, "kinetic_energy": "O 84%"}, {"frequency_cm-1": 361, "symmetry": "A", "relative_intensity": 55, "raman_active": true, "kinetic_energy": "O 78%"}, {"frequency_cm-1": 367, "symmetry": "A", "relative_intensity": 56, "raman_active": true, "kinetic_energy": "O 86%"}, {"frequency_cm-1": 370, "symmetry": "A", "relative_intensity": 91, "raman_active": true, "kinetic_energy": "O 75%, Y 18%"}, {"frequency_cm-1": 378, "symmetry": "A", "relative_intensity": 5, "raman_active": true, "kinetic_energy": "O 93%"}, {"frequency_cm-1": 383, "symmetry": "A", "relative_intensity": 5, "raman_active": true, "kinetic_energy": "O 90%"}, {"frequency_cm-1": 392, "symmetry": "A", "relative_intensity": 6, "raman_active": true, "kinetic_energy": "O 88%"}, {"frequency_cm-1": 398, "symmetry": "A", "relative_intensity": 12, "raman_active": true, "kinetic_energy": "O 48%, Co 47%"}, {"frequency_cm-1": 402, "symmetry": "A", "relative_intensity": 4, "raman_active": true, "kinetic_energy": "O 93%"}, {"frequency_cm-1": 423, "symmetry": "A", "relative_intensity": 10, "raman_active": true, "kinetic_energy": "O 98%"}, {"frequency_cm-1": 432, "symmetry": "A", "relative_intensity": 3, "raman_active": true, "kinetic_energy": "O 98%"}, {"frequency_cm-1": 435, "symmetry": "A", "relative_intensity": 97, "raman_active": true, "kinetic_energy": "O 89%"}, {"frequency_cm-1": 437, "symmetry": "A", "relative_intensity": 43, "raman_active": true, "kinetic_energy": "O 94%", "motion": "stretches Co–O"}, {"frequency_cm-1": 442, "symmetry": "A", "relative_intensity": 69, "raman_active": true, "kinetic_energy": "O 89%", "motion": "stretches Co–O"}, {"frequency_cm-1": 472, "symmetry": "A", "relative_intensity": 2, "raman_active": true, "kinetic_energy": "O 98%"}, {"frequency_cm-1": 477, "symmetry": "A", "relative_intensity": 1, "raman_active": true, "kinetic_energy": "O 97%"}, {"frequency_cm-1": 492, "symmetry": "A", "relative_intensity": 49, "raman_active": true, "kinetic_energy": "O 93%", "motion": "stretches Co–O"}, {"frequency_cm-1": 508, "symmetry": "A", "relative_intensity": 0, "raman_active": true, "kinetic_energy": "O 95%", "motion": "stretches Co–O"}, {"frequency_cm-1": 511, "symmetry": "A", "relative_intensity": 15, "raman_active": true, "kinetic_energy": "O 68%, Co 31%"}, {"frequency_cm-1": 521, "symmetry": "A", "relative_intensity": 5, "raman_active": true, "kinetic_energy": "O 90%", "motion": "stretches Co–O"}, {"frequency_cm-1": 522, "symmetry": "A", "relative_intensity": 16, "raman_active": true, "kinetic_energy": "O 92%"}, {"frequency_cm-1": 535, "symmetry": "A", "relative_intensity": 0, "raman_active": true, "kinetic_energy": "O 99%"}, {"frequency_cm-1": 565, "symmetry": "A", "relative_intensity": 11, "raman_active": true, "kinetic_energy": "O 95%"}, {"frequency_cm-1": 580, "symmetry": "A", "relative_intensity": 100, "raman_active": true, "kinetic_energy": "O 79%, Co 20%", "motion": "stretches Co–O"}, {"frequency_cm-1": 596, "symmetry": "A", "relative_intensity": 6, "raman_active": true, "kinetic_energy": "O 97%", "motion": "stretches Co–O"}, {"frequency_cm-1": 599, "symmetry": "A", "relative_intensity": 3, "raman_active": true, "kinetic_energy": "O 85%", "motion": "stretches Co–O"}, {"frequency_cm-1": 612, "symmetry": "A", "relative_intensity": 23, "raman_active": true, "kinetic_energy": "O 87%", "motion": "stretches Co–O"}, {"frequency_cm-1": 622, "symmetry": "A", "relative_intensity": 6, "raman_active": true, "kinetic_energy": "O 97%", "motion": "stretches Co–O"}, {"frequency_cm-1": 635, "symmetry": "A", "relative_intensity": 29, "raman_active": true, "kinetic_energy": "O 79%, Co 20%", "motion": "stretches Co–O"}, {"frequency_cm-1": 665, "symmetry": "A", "relative_intensity": 0, "raman_active": true, "kinetic_energy": "O 99%", "motion": "stretches Co–O"}]}, "structure": {"cell": {"a": 5.716, "b": 6.695, "c": 7.147, "alpha": 105.46, "beta": 90.1, "gamma": 115.22}, "sites": [["Y", "1a", 0, 0, 0], ["Y", "1a", 0.0016, 0.9947, 0.4781], ["Y", "1a", 0.3071, 0.6119, 0.1426], ["Y", "1a", 0.6125, 0.2241, 0.2872], ["Y", "1a", 0.617, 0.227, 0.809], ["Co", "1a", 0.0725, 0.611, 0.6441], ["Co", "1a", 0.5601, 0.6114, 0.6429], ["O", "1a", 0.2084, 0.9223, 0.7202], ["O", "1a", 0.2103, 0.9157, 0.2185], ["O", "1a", 0.3107, 0.6131, 0.8162], ["O", "1a", 0.3143, 0.6094, 0.4739], ["O", "1a", 0.404, 0.3051, 0.065], ["O", "1a", 0.4091, 0.2916, 0.566], ["O", "1a", 0.7107, 0.918, 0.2212], ["O", "1a", 0.7282, 0.9311, 0.7217], ["O", "1a", 0.8115, 0.6118, 0.8172], ["O", "1a", 0.8155, 0.611, 0.4668], ["O", "1a", 0.8972, 0.3001, 0.5657], ["O", "1a", 0.9067, 0.308, 0.0683]], "relaxed_in": "r²SCAN+U (U = 2.3 eV on Co)", "starting_structure": "a guess, made by putting other elements into another crystal's structure, and relaxing or resizing it with learned potentials"}, "ground_state": {"method": "r²SCAN+U", "program": "dft", "energy_above_hull_meV_per_atom": 22, "magnetic_order": "antiferromagnetic"}, "notes_on_the_results": {"notes": ["The second strongest line, at 435 cm⁻¹, is 97% as strong as the strongest, so a small error could make them change places.", "The Born charges, as means over directions and each element's atoms, are 4.00 for Y, 3.94 for Co and −2.32 for O. A line's dipole needn't follow from the mean Born charges, since their principal values run from 2.76 to 5.28 for Y, from 0.85 to 6.48 for Co and from −3.96 to −0.59 for O.", "The remaining notes are on the crystal's structure and ground state.", "The crystal's structure is within 0.1 Å of space group C2.", "The crystal's relaxation began in space group C2/m with 19 atoms in the primitive cell, and didn't keep that symmetry."]}, "run_times": {"this_property": ["r²SCAN+U finite-difference Γ-point phonons with their ground state (38 atoms, 96 k-points, spin-polarised): 7.0 h on 16 vCPUs (Intel Xeon).", "r²SCAN+U single point with Berry-phase polarisation, 115 runs (38 atoms, 120 k-points, spin-polarised): 1.9 to 10 min each on 16 vCPUs, summing to 6.6 h.", "HSE06 single point (38 atoms, 24 k-points, spin-polarised): 3.4 h on 16 vCPUs (Intel Xeon).", "HSE06 DFPT permittivity and Born charges with their ground state (38 atoms, 24 k-points, further k-points of its own for the field's response, spin-polarised): 36 min on 32 vCPUs (AMD EPYC).", "Together these used 293 vCPU-hours."]}}